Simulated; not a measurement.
{"formula": "Zr6CrBi2", "space_group": "P-62m", "property": "magnetocrystalline anisotropy and orbital moments", "method": {"name": "r²SCAN with spin–orbit coupling, in the projected form, by second variation, summed by tetrahedra", "program": "dft", "known_error": "On 20 ferromagnetic metals in our tests, given their measured structures and orders, it had the measured easy direction for 16 and the anisotropy constant within a factor of two for 10, but another order can reverse its sign. r²SCAN has no unique form for spins that can tilt. On 60 random magnets with small cells, in the DFT code but with smearing, older PAW data and coarser k-meshes, the spin–orbit part in its multicollinear form, which we trust less, differed from the projected form's by a median of 21%, and had the other sign for 6. In the projected form, second variation came within 10% of self-consistent runs for 56 of the 58 of those that had both."}, "notes": ["With so heavy an element, second variation can be a third off a self-consistent result.", "The anisotropy is for 0 K, and includes the dipolar energy. We haven't tested the orbital moments against measurements.", "An element's sites are numbered as they come in the structure.", "The remaining notes are on the crystal's structure and ground state.", "r²SCAN puts the magnetic metals Cr, Fe and Co too low in energy beside many of their compounds, so one that has been made can seem unstable, most of all where that element is among its competing phases.", "r²SCAN can give a metal moments that are too large, or that the real one lacks, and can choose the wrong order."], "caution": "The crystal's structure or ground state is in some doubt; see the notes after the results.", "values": {"anisotropy_constant_MJ_per_m3": 0.21, "anisotropy_energy_meV_per_magnetic_atom": 0.27, "easy_axis": "c", "direction_is_clear_of_the_k_point_error": true, "spin_magnetisation_T": 0.16, "orbital_moments_μB": {"spins along c": {"Zr1": -0.002, "Cr": -0.023}, "spins along a": {"Zr1": -0.006, "Cr": -0.036}}}, "structure": {"cell": {"a": 7.868, "c": 3.831}, "sites": [["Zr", "3f", 0.3942, 0, 0], ["Zr", "3g", 0.7606, 0, 0.5], ["Cr", "1a", 0, 0, 0], ["Bi", "2d", "1/3", "2/3", 0.5]], "relaxed_in": "r²SCAN", "starting_structure": "a calculated one from the Open Quantum Materials Database"}, "ground_state": {"method": "r²SCAN", "program": "dft", "energy_above_hull_meV_per_atom": 4, "magnetic_order": "ferromagnetic", "kind_of_order_is_decided_in_this_method": false}, "notes_on_the_results": {"notes": ["Spin–orbit coupling is added to the collinear state by second variation. In r²SCAN the spin moments within atomic spheres are Cr 2.72 μB.", "The easy axis is c. Spins at right angles to it, along a, cost 0.269 meV per magnetic atom more, so K = 0.210 MJ/m³, to within about 0.054 from the k-points and how they are summed.", "In meV per magnetic atom, the energy along a less that along c is made of +0.110 from spin–orbit coupling in second variation with smearing, +0.139 from removing the smearing and +0.020 from the dipolar fields between the atoms (without a sample's shape). Half the change in each element's spin–orbit energy is Zr −0.027, Cr +0.006, Bi +0.112. That splits what two elements cause together equally between them, and would add up to the first part if second order were exact. The shares leave out what removing the smearing adds, so they are at best a rough guide to which element causes the anisotropy.", "Orbital moments are means over a site's atoms, projected on orthogonalised (Löwdin) atomic orbitals, in second variation, and positive where parallel to the atom's spin.", "The anisotropy field 2|K|/M would be 3.30 T and the hardness 3.21, but no field, magnetic hardness or energy product is given as a value where μ₀M is under 0.2 T.", "The dipolar part is summed over the spin density of the run without spin–orbit coupling. It leaves out each atom's field on itself, taking an atom to be all the points that lie nearest to it. With touching spheres as the atoms, it would be +0.016 meV per magnetic atom, in place of +0.020.", "In its projected form, r²SCAN sees the spin density only along the direction that is being tested, so a tilt of the spins away from that direction has no exchange field.", "The finest k-mesh has 2,000 points. The directions' energies are summed on it by tetrahedra, which have no smearing but converge more slowly with the k-mesh. The density, the spin and orbital moments and the elements' shares have a Gaussian smearing of 0.1 eV. The PAW data and the cutoff, of 528 eV, are the defaults of the DFT code.", "The remaining notes are on the crystal's structure and ground state.", "The magnetic order is undecided, since the lowest states are too close to rank with confidence."]}, "run_times": {"this_property": ["r²SCAN single point (9 atoms, 250 k-points, spin-polarised): 42 s on 4 vCPUs (Intel Xeon).", "NumPy and SciPy, dipolar sum over the spin density: 8 s on 4 vCPUs (Intel Xeon).", "r²SCAN single point with force-theorem magnetic anisotropy, continued from the converged state (9 atoms, 250 k-points, 2,000-point k-mesh for the non-self-consistent bands, spin-polarised): 6.3 min on 4 vCPUs (Intel Xeon).", "Together these used 29 vCPU-minutes."]}}